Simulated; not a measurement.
{"formula": "ZnIn2SnO6", "space_group": "R3", "property": "barrier to an ion's migration", "of": {"ion": "O", "charge": -2, "mechanism": "vacancy", "path": "the easiest"}, "method": {"name": "r²SCAN in a supercell, on paths from nudged elastic bands in the learned potential PET-MAD", "program": "The DFT code, with UPET 0.3.1 and ASE 3.30 for the paths", "known_error": "For doubly charged ions in crystals without moments we have compared only four barriers with measurements, which plain r²SCAN missed by 0.1 to 0.3 eV, three of them too low."}, "notes": ["The barrier is the least energy, above the lowest form of one isolated vacancy, at which the hops that were found join into an endless path. The energy to make the vacancy, its binding to other defects, and zero-point motion are left out.", "The supercell has 80 atoms and repeats every 10.8 Å, with the crystal's lattice held. The vacancy is made by removing O²⁻, against a uniform background charge, so no polaron goes with it.", "The potential's own figures come from structures that the learned potential PET-MAD relaxed and DFT didn't. The potential was trained on r²SCAN, and has no notion of charge.", "Within one search, any second potential only recalculates the energies, with no atom moved, and its figures aren't given here.", "An element's sites are numbered in the order in which the structure lists them.", "The search follows a limited number of forms and hops, and can miss a lower path.", "Fixed settings of the search for hops, unless a run says otherwise: BFGS relaxes the defect's forms to 0.015 eV/Å or for 150 steps, whichever comes first. Each hop is first relaxed halfway along, in up to 5 of the roomiest ways past the atoms in between. Only hops that may bear on a barrier, and a few more, get a band, by one of those ways. Another way gets one only if its middle lies below that band's top, so a lower way can be missed. A band starts with 5 to 9 images between its ends, and has springs of 1 eV/Å² and the improved tangent. FIRE moves it to 0.3 eV/Å or for 25 steps, and then, with its top image climbing and looser limits for the others, to 0.04 eV/Å or for 80 steps. A band that passes a resting place is split there. A top image that hasn't settled is then moved on its own, by BFGS. A hop is given up if its ends relax to other places, if over 0.12 eV/Å is left on its top image, or if an atom jumps over 2.2 Å between images. In a larger cell BFGS relaxes each form and saddle to 0.01 eV/Å or for 110 steps, with a saddle kept from moving along its unstable mode, or along its band if none is found. It counts as lost there if its fastest atom's distance to one of its 4 nearest neighbours changes by over 0.3 Å. Any band still running 120 minutes into the search is stopped, and so is any relaxation at 180 minutes.", "Fixed settings of the denser bands in PET-MAD: up to 12 hops that still have no saddle, and may decide the easiest path or the barrier that was asked for, get such bands from two starts, and keep the lower. Those have 7 to 35 images between their ends, whatever number the run has set, and springs of 5 eV/Å². FIRE moves them whole for up to 250 steps, and only then do their top images climb, by BFGS. They are given up 220 minutes into the search, and in this potential the search's other two limits on time are 180 minutes longer than usual.", "Fixed settings of DFT's correction of a hop: it takes up to 10 quasi-Newton steps, which start from the potential's force constants and move no atom over 0.2 Å. They end once the next is predicted to change the energy by under 0.02 eV, or 0.06 after the last that is allowed, and that change is added. A saddle whose first forces reach 0.15 eV/Å (rms) is also tested by a step off it, if any step is left.", "The values leave out spin–orbit coupling.", "The remaining notes are on the crystal's structure and ground state.", "The gap of an oxide of Zn, Cd, In or tetravalent Sn in r²SCAN is often half the real one."], "caution": "Some of these results are doubtful; see the notes after them.", "values": {"barrier_eV": 1.05, "path_crosses_the_crystal": "in all three directions", "hops_calculated_in_DFT": [{"between": "O1 and O2", "length_Å": 2.97, "direction": "along ⟨201⟩", "saddle_above_the_lowest_form_eV": 0.81}, {"between": "O1 and O2", "length_Å": 3.05, "direction": "along ⟨2 0 −1⟩", "saddle_above_the_lowest_form_eV": 1.05}, {"between": "O1 and O2", "length_Å": 3.11, "saddle_above_the_lowest_form_eV": 1.29}, {"between": "O1 and O2", "length_Å": 3.09, "saddle_above_the_lowest_form_eV": 1.32}], "energy_above_the_lowest_form_eV": {"O1": 0.0, "O2": 0.44}, "neighbours_of_the_moving_ion": {"at_the_limiting_saddle": "1 Zn at 2.01 Å and 1 Sn at 2.28 Å", "nearest_other_atom_there": "In at 2.30 Å", "nearest_Zn_there_had_they_not_moved": "1.93 Å", "nearest_Zn_when_it_is_on_its_lattice_site": "1 at 2.31 Å"}, "by_the_learned_potential_alone": {"barrier_without_size_correction_eV": null, "energies_along_the_limiting_hop_without_size_correction_eV": [0.0, 0.34, 0.89, 1.08, 0.99, 0.56, 0.19], "limiting_hop_bows_by_Å": 0.4}}, "structure": {"cell": {"a": 5.398, "c": 14.326}, "sites": [["Zn", "3a", 0, 0, 0], ["In", "3a", 0, 0, 0.2199], ["In", "3a", 0, 0, 0.7235], ["Sn", "3a", 0, 0, 0.5121], ["O", "9b", 0.012, 0.7118, 0.6112], ["O", "9b", 0.0198, 0.3137, 0.1135]], "relaxed_in": "r²SCAN", "starting_structure": "a calculated one from the Alexandria database"}, "ground_state": {"method": "r²SCAN", "program": "dft", "energy_above_hull_meV_per_atom": 40, "magnetic_order": "none"}, "notes_on_the_results": {"notes": ["As the potential relaxes it in this supercell, without DFT, the vacancy is lowest at O1. It is 0.17 eV higher at O2.", "For the vacancy, DFT's energy is that of a structure which the potential relaxed and DFT didn't, since DFT's forces on it were already small. The path that was followed crosses the crystal along ⟨−1 1 1⟩. With other hops, which only the potential followed here and puts no higher than the limiting one, a path crosses the crystal in all three directions.", "The barrier isn't corrected for the strain between the defect and its periodic copies, which is often worth 0.1 eV. The potential's correction, from a cell of 320 atoms (15.7 Å), wasn't applied, since the potential misses r²SCAN's energy for a form or saddle here by over 0.2 eV. With the larger cell's energies, the potential's own barrier would go from 1.08 to 1.16 eV. No elastic band was run there, and its forms and saddles were only relaxed again, so one of them may have turned into another. By a sum over point charges, the charge's interaction with its copies makes the barrier too high by about 0.5 eV divided by the static permittivity, which wasn't calculated.", "On the potential's vacancy and saddle, r²SCAN found forces of 0.08 eV/Å (rms). Relaxing the saddle in r²SCAN moved atoms by up to 0.07 Å. That took 1 step for the saddle.", "Of 14 candidate hops, the potential has a finished band for 9. With no correction for the cell's size, it has the limiting hop's top at 1.08 eV. The lowest hops that this calculation left to the potential are one from O1 to O1, of 2.75 Å along ⟨1 −1 0⟩, with its top at 0.64 eV; one from O2 to O2, of 2.84 Å in the ab plane, at 1.49 eV; one from O1 to O2, of 2.85 Å, at 1.63 eV. Those with no finished band include one from O1 to O2, of 2.95 Å, whose roughly relaxed middle lies at 2.32 eV.", "Joining hops into one network in all three directions takes 1.05 eV, by a calculation that rests partly on structures which only the potential relaxed.", "The potential's own barrier has no value, since the vacancy's forms shift against each other by 0.27 eV between supercells of 80 and 320 atoms. Taken as they stand, its energies give 1.08 eV in this supercell."]}, "run_times": {"this_property": ["The learned potential PET-MAD, relaxations and nudged elastic bands for a vacancy's hops, then single points of the smaller cell in PET-OMat (79 atoms, at least 9 paths, minima and saddles relaxed again with 319 atoms): 10 min on 16 vCPUs (AMD EPYC).", "The learned potential PET-MAD, finite-difference Hessian to precondition DFT's steps, 6 runs (79 atoms): 48 to 62 s each on 4 vCPUs, summing to 5.6 min.", "r²SCAN single point, 17 runs (79 atoms, 1 k-point, charged cell): 19 to 27 s each on 4 vCPUs (AMD EPYC), summing to 6.3 min.", "Together these used 3.5 vCPU-hours."]}}